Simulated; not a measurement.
{"material": "amorphous SiO₂/largely crystalline HfO₂ with an oxide layer of 75% U and 25% B", "family": "dipole layers between amorphous silica and largely crystalline hafnia", "design": {"dopant": "U", "codopant": "B", "share": 25}, "added_cations_1e14_per_cm2": {"B": 1.81, "U": 5.44}, "method": "Learned potentials made this structure. NEP89 quenched the two films, and PET-MAD relaxed them, and then, with every mass set to 25 u, melted the middle of the stack at 5000 K, held it at 3200 K for 4.5 ps, cooled it to 1400 K in 9 ps and then to 100 K, and relaxed it. r²SCAN at 500 eV (PAW, Γ point, dipole correction) then relaxed it for up to 12 steps, towards 0.12 eV/Å. Atoms tagged 0 stayed where the potentials put them, and those tagged 2 moved as one body. The undoped stacks' and crystalline oxides' values were calculated beforehand in the DFT code, with the same PAW files. A threshold shift is the vacuum step of a blank, which is the same stack with a layer of HfO₂, less this stack's.", "check_against_measurements": "This method missed its check: for six elements, differences between mean shifts were 0.32 V off, where 0.25 was allowed and predicting no change gives 0.44. That supports a large change's direction, and not its size. The other quantities are unchecked. No measured shift was compared for B. No measured shift was compared for U.", "limits": "There is no silicon channel, gate metal or fixed charge, and the layer was put at the interface by hand. The potentials have no explicit long-range electrostatics. PET-MAD's energies favour large dipoles more than r²SCAN's do, so it probably exaggerates differences between layers. The slab's free faces can set its gap. The melt's height is fixed by an assumed volume for each oxide, which the added thickness mostly repeats.", "note": "This is one small glass. Its step scatters from glass to glass by 0.6 to 1.2 V, depending on the layer, so only the mean of many is a prediction. A state's shares are as the DFT code divides it among the atoms, and another division would give other shares.", "zero_of_the_shifts": "The blank only adds HfO₂ to HfO₂, which should shift nothing, yet its vacuum step lies 0.26 ± 0.05 V from that of the stack with no layer, for an unknown cause. So the zero of these shifts is unsure by about that much, and those from the blank were mostly more negative than the measured ones.", "threshold_shift_of_all_cells_V": {"mean": -0.336, "standard_error": 0.064, "cells": 117, "mean_from_the_stack_with_no_layer": -0.076}, "r2SCAN": {"vacuum_step_hafnia_less_silica_eV": -1.849, "slab_gap_eV": 1.403, "highest_filled_state_shares": {"Si": 0.0, "O": 0.74, "Hf": 0.01, "U": 0.24, "B": 0.0}, "lowest_empty_state_shares": {"Si": 0.0, "O": 0.1, "Hf": 0.0, "U": 0.9, "B": 0.0}, "threshold_shift_V": -0.243, "largest_force_left_eV_per_angstrom": 0.118, "dopants": {"B": {"effective_coordination_number": 2.99, "oxygen_bond_angstrom": 1.38, "share_of_its_oxygens_on_Si": 0.67, "share_of_its_oxygens_on_Hf": 0.33}, "U": {"effective_coordination_number": 4.32, "oxygen_bond_angstrom": 2.004, "share_of_its_oxygens_on_Si": 0.12, "share_of_its_oxygens_on_Hf": 0.62}}, "Si_O_Si_bridges": 43, "oxygens_on_one_Si": 10, "O_O_bonds": 0}, "structure_from_the_learned_potentials": {"cell_angstrom": [10.5, 10.5, 30.0], "elements": "Si O Si Si Si O O O O Si O O Si O O O O O Si O O Si O O Si Si O Si O Si O O O O Si O O Si O Si O O O Si Si O Si Si Si O Si O O O Si O O O O O O O O Si O O O O O Si O O O Hf Hf Hf Hf Hf Hf O Hf O Hf O O O O O Hf Hf O O O O Hf O O O Hf O O O O O Hf O O O O Hf Hf Hf Hf O O O O O O O O Hf O Hf O O O Hf O O O O Hf O O O O Hf O Hf O O Hf O O O O U U O O O O U O U O O B U O O O O B O O O O O U O O", "tags": "11110110001110111110001100100110001001000111100100111100011001000011011112122121111121212221122221111212121121221211221111211221112211222222122211111111111111111111111111111", "positions_angstrom": [[9.364, 8.403, 11.74], [9.556, 9.994, 11.719], [4.955, 7.985, 15.89], [2.712, 7.94, 9.332], [8.864, 7.868, 6.324], [10.1, 1.95, 11.71], [0.797, 4.272, 12.093], [5.533, 2.681, 6.661], [7.373, 4.471, 6.021], [2.384, 2.802, 8.877], [2.292, 8.884, 13.23], [9.292, 3.991, 10.293], [5.8, 4.723, 11.593], [10.433, 10.126, 8.552], [5.31, 7.453, 12.549], [8.66, 1.123, 9.745], [9.254, 7.904, 10.186], [3.208, 1.624, 9.639], [7.965, 7.425, 9.347], [9.747, 3.645, 5.372], [7.304, 3.575, 8.465], [9.928, 2.061, 5.752], [7.963, 8.063, 12.5], [3.458, 9.412, 9.414], [4.35, 5.27, 8.781], [6.373, 3.944, 7.172], [2.2, 7.659, 10.833], [0.784, 9.171, 7.54], [3.167, 4.187, 8.662], [1.542, 4.771, 13.462], [2.762, 3.78, 13.831], [6.188, 0.344, 5.642], [8.029, 0.079, 7.488], [1.421, 7.861, 8.225], [0.088, 3.333, 11.017], [2.064, 2.247, 7.413], [4.922, 0.519, 7.995], [5.917, 1.563, 11.831], [10.311, 8.581, 6.403], [8.949, 4.845, 6.154], [3.718, 6.763, 8.86], [5.158, 7.035, 17.256], [9.228, 9.546, 17.221], [8.526, 4.501, 9.0], [4.222, 0.368, 9.45], [1.906, 10.106, 6.857], [2.13, 1.106, 6.28], [8.916, 0.914, 11.338], [5.07, 1.144, 6.495], [5.334, 5.141, 7.512], [6.728, 7.337, 11.759], [4.641, 6.844, 14.728], [5.32, 0.605, 10.638], [7.762, 5.848, 9.344], [7.746, 10.481, 5.882], [3.649, 1.097, 5.696], [9.071, 6.394, 5.649], [4.995, 5.097, 10.256], [7.167, 4.004, 17.479], [9.815, 1.931, 7.381], [0.899, 1.515, 5.281], [1.996, 4.754, 17.157], [9.45, 4.824, 7.711], [9.256, 0.728, 8.32], [8.181, 7.773, 7.809], [7.981, 8.925, 5.442], [6.088, 3.161, 11.476], [7.475, 1.08, 12.089], [8.751, 1.072, 5.165], [1.708, 7.613, 12.381], [6.665, 7.927, 10.222], [1.081, 3.046, 9.771], [1.605, 6.381, 21.277], [6.98, 9.123, 24.406], [3.705, 3.982, 17.429], [8.73, 6.539, 23.307], [5.227, 1.287, 23.305], [3.574, 2.338, 20.513], [5.227, 6.536, 23.308], [4.295, 5.27, 18.89], [6.668, 4.667, 20.81], [6.663, 2.994, 19.728], [8.66, 7.255, 19.338], [1.337, 9.177, 20.617], [1.726, 10.418, 24.776], [4.759, 3.855, 21.067], [10.482, 5.13, 22.828], [10.307, 1.634, 19.318], [10.479, 9.126, 24.407], [1.727, 6.537, 23.312], [10.475, 10.38, 22.823], [1.988, 3.984, 20.457], [1.957, 1.15, 21.149], [3.476, 10.375, 22.82], [10.479, 3.874, 24.409], [6.979, 2.4, 23.017], [1.726, 2.724, 24.832], [6.607, 2.759, 14.861], [3.214, 0.351, 16.96], [8.956, 9.066, 20.332], [5.759, 0.346, 16.739], [8.73, 7.975, 24.834], [7.381, 0.672, 18.939], [5.227, 10.416, 24.777], [3.373, 5.538, 20.685], [10.479, 7.656, 23.017], [6.522, 8.377, 15.694], [8.538, 1.774, 17.036], [8.726, 10.416, 24.781], [3.538, 9.552, 20.695], [8.729, 1.288, 23.306], [3.479, 9.123, 24.405], [0.164, 5.067, 20.692], [1.728, 7.977, 24.835], [4.979, 0.999, 21.147], [8.157, 5.154, 15.24], [6.98, 10.373, 22.821], [3.477, 7.65, 23.019], [3.476, 7.6, 19.952], [8.893, 3.919, 20.365], [5.01, 4.508, 15.948], [0.068, 0.187, 15.855], [10.478, 2.408, 23.014], [4.475, 3.019, 14.449], [0.763, 7.221, 16.347], [6.979, 7.65, 23.018], [8.725, 5.166, 24.778], [7.15, 10.104, 20.563], [8.706, 0.987, 21.2], [5.328, 6.292, 21.198], [5.228, 2.724, 24.831], [3.474, 5.123, 22.825], [5.366, 7.369, 19.308], [3.603, 2.362, 18.585], [6.976, 5.124, 22.823], [3.477, 2.401, 23.017], [5.226, 5.165, 24.781], [3.477, 3.872, 24.408], [8.73, 2.724, 24.834], [1.725, 1.289, 23.303], [10.399, 6.202, 19.059], [5.228, 7.975, 24.832], [6.978, 3.872, 24.406], [1.728, 5.167, 24.788], [8.632, 3.495, 13.205], [8.437, 0.338, 15.119], [0.486, 4.924, 14.679], [0.112, 0.088, 20.398], [6.846, 5.661, 16.495], [8.496, 6.682, 17.303], [3.858, 9.069, 16.211], [0.092, 7.61, 12.371], [5.48, 8.932, 20.764], [8.536, 2.64, 14.814], [3.6, 10.254, 18.93], [8.366, 2.645, 18.79], [3.68, 2.194, 16.052], [6.969, 6.014, 19.297], [1.612, 9.571, 14.216], [7.433, 10.1, 16.86], [7.048, 5.735, 11.766], [2.202, 6.233, 13.066], [4.936, 1.592, 13.103], [1.301, 0.269, 17.455], [4.923, 6.475, 13.447], [5.002, 5.109, 13.052], [6.994, 8.604, 18.798], [10.415, 2.066, 15.073], [9.843, 4.006, 17.414], [8.826, 6.353, 21.168], [0.116, 5.596, 16.713], [0.285, 9.32, 14.456], [2.095, 0.089, 15.02]]}, "structure_after_r2SCAN": {"cell_angstrom": [10.5, 10.5, 30.0], "elements": "Si O Si Si Si O O O O Si O O Si O O O O O Si O O Si O O Si Si O Si O Si O O O O Si O O Si O Si O O O Si Si O Si Si Si O Si O O O Si O O O O O O O O Si O O O O O Si O O O Hf Hf Hf Hf Hf Hf O Hf O Hf O O O O O Hf Hf O O O O Hf O O O Hf O O O O O Hf O O O O Hf Hf Hf Hf O O O O O O O O Hf O Hf O O O Hf O O O O Hf O O O O Hf O Hf O O Hf O O O O U U O O O O U O U O O B U O O O O B O O O O O U O O", "tags": "11110110001110111110001100100110001001000111100100111100011001000011011112122121111121212221122221111212121121221211221111211221112211222222122211111111111111111111111111111", "positions_angstrom": [[9.346, 8.364, 11.741], [9.53, 9.961, 11.763], [4.828, 7.797, 15.861], [2.704, 7.93, 9.321], [8.864, 7.868, 6.324], [10.063, 1.922, 11.739], [0.75, 4.249, 12.066], [5.533, 2.681, 6.661], [7.373, 4.471, 6.021], [2.384, 2.802, 8.877], [2.296, 8.786, 13.196], [9.275, 3.936, 10.274], [5.789, 4.661, 11.576], [10.433, 10.126, 8.552], [5.297, 7.376, 12.547], [8.648, 1.095, 9.753], [9.235, 7.938, 10.173], [3.238, 1.636, 9.644], [7.959, 7.419, 9.342], [9.747, 3.645, 5.372], [7.304, 3.575, 8.465], [9.928, 2.061, 5.752], [7.95, 7.998, 12.5], [3.426, 9.413, 9.416], [4.35, 5.27, 8.781], [6.373, 3.944, 7.172], [2.194, 7.602, 10.812], [0.784, 9.171, 7.54], [3.167, 4.187, 8.662], [1.508, 4.7, 13.433], [2.711, 3.678, 13.752], [6.188, 0.344, 5.642], [8.029, 0.079, 7.488], [1.421, 7.861, 8.225], [0.064, 3.291, 11.004], [2.064, 2.247, 7.413], [4.922, 0.519, 7.995], [5.888, 1.489, 11.786], [10.311, 8.581, 6.403], [8.949, 4.845, 6.154], [3.718, 6.763, 8.86], [5.078, 6.773, 17.166], [9.142, 9.393, 17.151], [8.528, 4.493, 8.993], [4.213, 0.353, 9.432], [1.906, 10.106, 6.857], [2.13, 1.106, 6.28], [8.908, 0.87, 11.33], [5.07, 1.144, 6.495], [5.334, 5.141, 7.512], [6.715, 7.268, 11.757], [4.478, 6.726, 14.661], [5.374, 0.536, 10.571], [7.792, 5.843, 9.374], [7.746, 10.481, 5.882], [3.649, 1.097, 5.696], [9.071, 6.394, 5.649], [5.025, 5.066, 10.232], [6.878, 3.709, 17.464], [9.815, 1.931, 7.381], [0.899, 1.515, 5.281], [1.825, 4.479, 17.133], [9.45, 4.824, 7.711], [9.256, 0.728, 8.32], [8.181, 7.773, 7.809], [7.981, 8.925, 5.442], [6.052, 3.093, 11.471], [7.474, 1.072, 12.121], [8.751, 1.072, 5.165], [1.69, 7.531, 12.344], [6.65, 7.881, 10.231], [1.071, 2.987, 9.776], [1.394, 6.0, 21.185], [6.76, 8.739, 24.314], [3.56, 3.732, 17.309], [8.51, 6.155, 23.215], [5.007, 0.903, 23.212], [3.398, 1.903, 20.354], [5.007, 6.152, 23.216], [4.129, 4.994, 18.778], [6.479, 4.343, 20.708], [6.508, 2.635, 19.676], [8.439, 6.96, 19.327], [1.052, 8.834, 20.422], [1.506, 10.034, 24.683], [4.52, 3.482, 20.897], [10.262, 4.746, 22.736], [10.114, 1.328, 19.276], [10.259, 8.742, 24.315], [1.507, 6.153, 23.219], [10.255, 9.995, 22.731], [1.776, 3.613, 20.316], [1.738, 0.757, 21.057], [3.256, 9.99, 22.728], [10.259, 3.489, 24.317], [6.759, 2.016, 22.925], [1.506, 2.34, 24.74], [6.493, 2.643, 14.619], [3.116, 0.215, 16.93], [8.696, 8.748, 20.343], [5.676, 0.169, 16.635], [8.51, 7.59, 24.742], [7.285, 0.366, 18.838], [5.007, 10.032, 24.685], [3.167, 5.151, 20.576], [10.259, 7.272, 22.924], [6.391, 8.213, 15.638], [8.296, 1.599, 16.875], [8.506, 10.032, 24.689], [3.228, 9.167, 20.618], [8.509, 0.904, 23.214], [3.259, 8.739, 24.313], [-0.01, 4.687, 20.576], [1.508, 7.593, 24.743], [4.883, 0.664, 21.056], [8.241, 4.676, 15.488], [6.76, 9.989, 22.729], [3.257, 7.265, 22.927], [3.233, 7.258, 19.838], [8.675, 3.601, 20.302], [4.909, 4.357, 15.866], [-0.004, 0.022, 15.789], [10.258, 2.023, 22.922], [4.402, 2.86, 14.33], [0.534, 6.95, 16.418], [6.759, 7.266, 22.926], [8.505, 4.781, 24.686], [6.803, 9.817, 20.468], [8.498, 0.644, 21.125], [5.112, 5.928, 21.102], [5.008, 2.34, 24.739], [3.254, 4.738, 22.733], [5.145, 7.05, 19.243], [3.458, 2.075, 18.422], [6.756, 4.74, 22.731], [3.257, 2.016, 22.925], [5.006, 4.781, 24.689], [3.257, 3.488, 24.316], [8.51, 2.34, 24.742], [1.505, 0.905, 23.211], [10.178, 5.935, 19.035], [5.008, 7.591, 24.739], [6.758, 3.487, 24.314], [1.508, 4.782, 24.696], [8.602, 3.563, 13.173], [8.335, 0.133, 14.99], [0.481, 4.81, 14.675], [-0.202, -0.245, 20.374], [6.733, 5.369, 16.47], [8.285, 6.463, 17.255], [3.755, 8.864, 16.304], [0.076, 7.546, 12.331], [5.193, 8.584, 20.715], [8.414, 2.332, 14.495], [3.408, 10.079, 18.962], [8.2, 2.378, 18.668], [3.625, 2.026, 15.929], [6.763, 5.7, 19.174], [1.614, 9.423, 14.204], [7.33, 9.891, 16.761], [7.039, 5.664, 11.788], [2.171, 6.156, 13.044], [4.836, 1.424, 12.993], [1.208, 0.159, 17.376], [4.845, 6.387, 13.397], [4.94, 5.031, 12.996], [6.772, 8.337, 18.804], [10.303, 1.849, 14.912], [9.739, 3.688, 17.617], [8.516, 5.991, 21.096], [-0.07, 5.294, 16.7], [0.299, 9.114, 14.47], [2.089, -0.046, 14.989]]}, "run_times": ["melt and quench of 2 cells with the learned potential PET-MAD, 64 runs (173 atoms): 2,401 to 6,276 s each on 4 vCPUs (AMD EPYC, Intel Xeon).", "r²SCAN relaxation, 126 runs (173 atoms): 574 to 7,458 s each on 16 vCPUs (AMD EPYC, Intel Xeon).", "HSE06 single point, 4 runs (173 atoms): 693 to 2,666 s each on 16 vCPUs (AMD EPYC, Intel Xeon)."]}